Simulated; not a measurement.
{"formula": "PtN2S2", "space_group": "C2/m", "property": "point defect", "of": {"defect": "C on N's site"}, "method": {"name": "r²SCAN+rVV10 supercell at one k-point, searched from several starting structures in PBEsol, relaxed in VASP, given its energies by single points in our DFT code, corrected for its size, and set against HSE06's band edges", "program": "VASP 6.6.1 for the supercells' structures, with our DFT code for their energies, our DFT code for the band edges and the permittivity, and pydefect 0.10.1 for the correction", "known_error": "Twenty-four acceptors' levels were 0.26 eV from measured ones on average, and mostly too deep; formation energies were 0.5 eV off for Schottky and Frenkel pairs, nearly all in halides, and a like calculation of neutral oxygen vacancies was 0.8 eV off. All those tests but the oxygen vacancies' had VASP's energies for the supercells, and not our DFT code's. The cells weren't relaxed again in our DFT code, which would usually change the energies only slightly. A capture's relaxation and emission peak are more sensitive to that."}, "notes": ["Charges from +1 to −1 were calculated, in a supercell of 60 atoms whose images lie 10.6 Å apart. There, at one mean-value k-point, away from Γ, VASP relaxed ten defect structures with PBEsol, and then, with r²SCAN+rVV10, the best at each charge that the defect held. A relaxation stops, often at its first step in the second functional, once it is predicted to gain under 4 meV more in the first or 8 meV in the second, and that gain is counted. One that runs out of steps may have up to 50 meV left. The size correction (after Kumagai and Oba) uses a static permittivity of 2.9 to 9.4 by axis.", "The remaining notes are on the crystal's structure and ground state.", "The gap in r²SCAN+rVV10 is typically 20 to 30% too narrow, by our tests."], "caution": "Some of these results are doubtful; see the notes after them.", "structure": {"cell": {"a": 6.117, "b": 3.528, "c": 9.237, "beta": 95.18}, "sites": [["Pt", "2a", 0, 0, 0], ["N", "4i", 0.0416, 0, 0.45], ["S", "4i", 0.3149, 0, 0.8651]], "relaxed_in": "r²SCAN+rVV10", "starting_structure": "a calculated one from the Alexandria database"}, "values": {"host_band_gap_eV": 2.67, "stable_charges": [1, 0, -1], "transition_levels": [{"charges": "+1/0", "above_valence_band_eV": null, "below_conduction_band_eV": null}, {"charges": "0/-1", "above_valence_band_eV": null, "below_conduction_band_eV": null}], "formation_energy_with_fermi_level_at_valence_band_top_eV": {"+1": 1.54, "0": 3.06, "-1": 5.0}, "formation_energy_with_fermi_level_in_mid_gap_eV": 2.87, "growth_for_these_energies": {"chemical_potentials_from_elements_at_0_K_eV": {"C": 0.0, "N": 0.0}, "in_equilibrium_with": ["elemental C"]}, "unpaired_electrons": {"+1": 0, "0": 1, "-1": 0}}, "ground_state": {"method": "r²SCAN+rVV10", "program": "our DFT code", "energy_above_hull_meV_per_atom": 20, "magnetic_order": "none"}, "notes_on_the_results": {"notes": ["Aligned by the mean electrostatic potential, HSE06's valence-band top lies 0.37 eV below r²SCAN+rVV10's, and its conduction-band bottom 0.32 eV above r²SCAN+rVV10's, whose gap is 1.97 eV with the supercell's settings. These values leave out spin–orbit coupling, which narrows the ground state's gap by 0.05 eV. Unless it is said below, a deep level stays put while those edges move, so its depth changes by that edge's shift.", "The formation energies and levels are from single points in our DFT code with r²SCAN+rVV10, at the same k-point, on the structures that VASP relaxed: the perfect cell's and the defect's at charges of +1, 0 and −1. The elements' energies are our DFT code's too, as the chemical potentials are. The structures, the spins, the orbitals that decide which states count and the relaxation that follows a capture are VASP's. So are r²SCAN's own gap and band edges above.", "At a charge of −1, it has 1 N at 1.17 Å, where N had 1 N at 1.09 Å, and lies 1.8 Å off the site, and one N atom has moved 1.4 Å off its site. At a charge of 0, with one unpaired electron and 75% of the atoms' spin on one Pt and one S, it has 1 N at 1.17 Å, where N had 1 N at 1.09 Å, and lies 1.8 Å off the site, and one N atom has moved 1.3 Å off its site. At a charge of +1, it has 1 N at 1.17 Å, where N had 1 N at 1.09 Å, and lies 2.0 Å off the site, and one N atom has moved 1.3 Å off its site.", "By these energies the crystal can't form from N₂ at 1000 K and 1 bar (−1.03 eV for N), so, of the growths that its competing phases allow, the one that needs the least of that gas is taken, whether or not it is the best. These energies put the crystal 2 meV per atom above its competing phases of other formulas, which is within the functional's error, so it is taken as level with them, which narrows the chemical potentials' range or fixes them.", "At a charge of +1 it has moved so far that it is really an interstitial beside a vacancy. Only the nearest neighbours are listed, so longer bonds may be left out. In such a compound of Pt, HSE06's gap may be too wide as well as too narrow, and the levels' depths err with it. The edges' error also passes into the formation energies of charged states, and of those with a shallow or localised carrier.", "At one or more charges, the potentials at the distant atoms, on which the correction for the supercell's size is aligned, disagree among themselves. So that correction is unusually uncertain there, and the values that it's likeliest to spoil aren't given."]}, "run_times": {"this_property": ["Our DFT code, r²SCAN single point, 2 runs (5 atoms): 5 s (98 k-points) and 11 s (384 k-points) on 4 vCPUs (AMD EPYC).", "Our DFT code, r²SCAN single point with band energies, 3 runs (5 atoms, 98 k-points): from 5 s (bands at 15 k-points) to 8 s (bands at 165 k-points) on 4 vCPUs (AMD EPYC), summing to 19 s.", "Our DFT code, HSE06 single point with band energies (5 atoms, 98 k-points, bands at 10 k-points): 47 s on 16 vCPUs (AMD EPYC).", "Our DFT code, r²SCAN single point with band energies (5 atoms, 192 k-points, bands at 4 k-points): 6 s on 4 vCPUs (AMD EPYC).", "Our DFT code, r²SCAN DFPT Γ-point phonons, permittivity and Born charges with their ground state (5 atoms, 192 k-points, further k-points of its own for the field's response): 28 s on 16 vCPUs (AMD EPYC).", "pydefect, finite-size charge corrections, 11 runs: 2 to 4 s each on 4 vCPUs (Intel Xeon), summing to 30 s.", "Our DFT code, r²SCAN+rVV10 single point, 4 runs (60 atoms, 1 k-point): from 19 s (charged cell) to 39 s (spin-polarised) on 4 vCPUs (Intel Xeon), summing to 1.9 min.", "Our DFT code, r²SCAN+rVV10 single point with band energies (5 atoms, 192 k-points, bands at 4 k-points): 6 s on 4 vCPUs (Intel Xeon).", "Its runs, timed or not, include those on the perfect crystal, and any on an element, but not those behind its hull of competing phases."]}}